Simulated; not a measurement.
{"formula": "AgCuF3", "space_group": "I4/mmm", "property": "magnetic ground state among collinear orders", "method": {"name": "r²SCAN", "program": "dft", "known_error": "On insulators without a U in our tests, it told rightly whether a magnet has a net moment or is an antiferromagnet in 124 of 135, missed measured ordered moments by 0.4 μB on average, and gave an order to 9 of 22 that really have none. Its competing phases and elements may have used any of our builds. Put on one zero, their energies agreed within 0.13 meV per atom in nine of ten, but about one magnetic run in fifty ended in another state."}, "notes": ["The moments are spins alone, and a site's is that within a sphere whose radius is about 0.4 of its atom's shortest bond.", "A label such as Cu1 counts that element's sites, in the structure's order."], "caution": "Some of these results are doubtful; see the notes after them.", "structure": {"cell": {"a": 5.573, "c": 8.079}, "sites": [["Ag", "4d", 0, 0.5, 0.25], ["Cu", "2a", 0, 0, 0], ["Cu", "2b", 0, 0, 0.5], ["F", "4e", 0, 0, 0.23], ["F", "8h", 0.2592, 0.2592, 0]], "relaxed_in": "r²SCAN", "starting_structure": "a calculated one from the Alexandria database"}, "values": {"magnetic_order": "ferrimagnetic", "kind_of_order_is_decided_in_this_method": false, "net_moment_μB_per_formula_unit": 0.0, "site_moments_μB": {"Cu1": 0.69, "Cu2": -0.7, "F2": -0.03, "F1": 0.06}, "list_of_orders_from_another_structure_or_filling": [{"order": "parallel spins", "energy_meV_per_magnetic_atom": 0}, {"order": "spins opposed in 1/6 of the Cu–Cu pairs at 3.95 Å", "energy_meV_per_magnetic_atom": 12.3}, {"order": "spins opposed in 1/3 of the Cu–Cu pairs at 3.95 Å", "energy_meV_per_magnetic_atom": 25}, {"order": "spins opposed in 2/3 of the Cu–Cu pairs at 3.95 Å", "energy_meV_per_magnetic_atom": 86}, {"order": "the ground state's order (spins opposed in all of the Cu–Cu pairs at 3.95 Å)", "energy_meV_per_magnetic_atom": 129}]}, "ground_state": {"method": "r²SCAN", "program": "dft", "energy_above_hull_meV_per_atom": 41}, "notes_on_the_results": {"notes": ["The lowest orders lie so close that the rougher and the final runs rank them differently, so the kind of order isn't decided.", "By their coarse meshes of k-points, the list's energies can be several meV off.", "The runs in the list of orders had another structure, spin state or filling of the orbitals than the ground state, so their energies don't measure the coupling of its spins.", "The crystal's relaxation began in space group Pm-3m with 5 atoms in the primitive cell, and didn't keep that symmetry.", "The crystal lies 41 meV per atom above another structure of this formula, one from the Materials Project in space group P-1.", "Its opposed Cu moments are equal, as in an antiferromagnet, and it counts as ferrimagnetic only because no symmetry relates their sites. Spins are opposed in all of the Cu1–Cu2 pairs at 3.94 Å and in all at 4.04 Å. The pairs that F bridges at over 140° are Cu–F–Cu at 3.94 Å (180°) and 4.04 Å (180°), all opposed.", "This is the lowest state found from nine collinear starts. The list's distances and energies, per Cu, are from rougher runs with fewer k-points, on the structure to which parallel spins first relaxed. With the two compared states relaxed and with the full k-points, this state lies 1.0 meV per Cu below parallel spins. The list leaves out further states, from +143 up.", "This order ends lower than in the list, after a relaxation that strains the crystal by up to 2.3% and shifts atoms by up to 0.16 Å.", "Parallel spins gain 21 meV per Cu by a distortion that changes the crystal's symmetry, to which an opposed order led, and the comparison allows for that.", "Without a U, the gap in r²SCAN of a compound with moments on an open d shell can be several times too narrow."]}}